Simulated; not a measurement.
{"formula": "MgVO3", "space_group": "Pnma", "property": "Bader charges", "method": {"name": "r²SCAN+U (U = 1 eV on V), with Bader's analysis of the density", "program": "our DFT code", "known_error": "In our tests on over 100 crystals, our DFT code's and VASP's mean charges of an element differed by 0.01 e in the median, and by about 0.3 e at most, in perchlorates, where our DFT code's match a calculation with all the electrons."}, "notes": ["Sites are numbered by element in the order of the structure's list, and are given only where an element's atoms differ by 0.05 e or more.", "A Bader charge is not an oxidation state: in a salt it's usually smaller, and in an alloy it also counts how the atoms share the space.", "Our own script averages the atoms' charges, and gives any maximum of the density on a bond between two like atoms of a non-metal or metalloid to those atoms.", "The remaining notes are on the crystal's structure and ground state.", "r²SCAN+U can choose the wrong magnetic order, or give one to a crystal that really has none.", "A U can give moments to a compound with one d electron that really has none, as it does the metal SrVO₃, and VO₂, whose ions really pair."], "values": {"mean_charges_e": {"Mg": 1.77, "V": 2.22, "O": -1.33}, "charges_of_unlike_sites_e": {"O1": -1.38, "O2": -1.31}, "mean_basin_volumes_Å3": {"Mg": 4.8, "V": 6.7, "O": 12.0}}, "structure": {"cell": {"a": 5.155, "b": 7.388, "c": 5.002}, "sites": [["Mg", "4c", 0.0567, 0.25, 0.4918], ["V", "4a", 0, 0, 0], ["O", "4c", 0.4417, 0.25, 0.6224], ["O", "8d", 0.1979, 0.5642, 0.6754]], "relaxed_in": "r²SCAN+U (U = 1 eV on V)", "starting_structure": "a calculated one from the Alexandria database"}, "ground_state": {"method": "r²SCAN+U", "program": "our DFT code", "energy_above_hull_meV_per_atom": 79, "magnetic_order": "antiferromagnetic"}, "notes_on_the_results": {"notes": ["The remaining notes are on the crystal's structure and ground state.", "The crystal lies 79 meV per atom above another structure of this formula, one from the Materials Project in space group Cmcm."]}, "run_times": {"this_property": ["Our DFT code, r²SCAN+U single point with Bader charges (20 atoms, 192 k-points, spin-polarised): 34 s on 16 vCPUs (AMD EPYC)."]}}